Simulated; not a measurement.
{"series": "Monolayers of SnS's type, with Ge and S above, X and Se below", "what_changes": "the element X", "about": "These values are gathered from the members' own records, and the series may have further members that aren't given here. A pair of members is compared in the methods that have both. The methods disagree on it if two put it in opposite orders, each by more than any stated margin, and it's otherwise too close to tell if one is within that margin. Signs are counted likewise. A percentage is null where the mean size is within the margin. Agreement between methods doesn't show that they're right.", "quantities": [{"quantity": "the size of the polarisation along x, in pC/m", "methods_and_checks": ["Plane-wave PAW DFT in VASP, for free-standing layers with static nuclei, each in its method's own structure. Any values in HSE06 or the RPA are instead single points on the r²SCAN+rVV10 structures. Each layer's type of structure is assumed, and it may never have been made in that form. The layer has two puckered planes, in a rectangular cell of 4 atoms. Its polar shift is the metals' along x (armchair), against the chalcogens that they face across the layer. The barrier is the top of the path over the polar form, with that form's lattice held. A free lattice could instead turn its polar axis by way of the form with the shift along the diagonal, which lies far lower. Polarisations, energies and gaps weren't checked against measurements. r²SCAN+rVV10's polar displacements are 21% off those measured in bulk crystals."], "members": [{"member": "Ge₂SSe (Ge and S above, Ge and Se below)", "note": "In r²SCAN+rVV10 another form lies lower. Its own record lists a doubt.", "r²SCAN+rVV10": 524.0, "r²SCAN": 536.0, "PBEsol": 330.0, "LDA": 328.0, "HSE06": 520.0}, {"member": "PbGeSSe (Ge and S above, Pb and Se below)", "note": "In r²SCAN+rVV10 another form lies lower.", "r²SCAN+rVV10": 353.0, "r²SCAN": 374.0, "PBEsol": 292.0, "LDA": 292.0, "HSE06": 350.0}, {"member": "SnGeSSe (Ge and S above, Sn and Se below)", "r²SCAN+rVV10": 452.0, "r²SCAN": 475.0, "PBEsol": 321.0, "LDA": 318.0, "HSE06": 450.0}], "agreement": {"margin": 2.0, "all methods": {"on_each_member's_sign": {"agree": 3, "disagree": 0}, "on_each_pair's_order": {"agree": 3, "disagree": 0}}, "r²SCAN against r²SCAN+rVV10": {"on_each_member's_sign": {"agree": 3, "disagree": 0}, "on_each_pair's_order": {"agree": 3, "disagree": 0}, "mean_difference": 18.7, "mean_absolute_difference_as_percent_of_the_mean_size": 4.2, "mean_absolute_difference_in_changes_between_members_as_percent_of_their_mean_size": 6.4}, "PBEsol against r²SCAN+rVV10": {"on_each_member's_sign": {"agree": 3, "disagree": 0}, "on_each_pair's_order": {"agree": 3, "disagree": 0}, "mean_difference": -129.0, "mean_absolute_difference_as_percent_of_the_mean_size": 29.0, "mean_absolute_difference_in_changes_between_members_as_percent_of_their_mean_size": 77.8}, "LDA against r²SCAN+rVV10": {"on_each_member's_sign": {"agree": 3, "disagree": 0}, "on_each_pair's_order": {"agree": 3, "disagree": 0}, "mean_difference": -130.0, "mean_absolute_difference_as_percent_of_the_mean_size": 29.4, "mean_absolute_difference_in_changes_between_members_as_percent_of_their_mean_size": 78.9}, "HSE06 against r²SCAN+rVV10": {"on_each_member's_sign": {"agree": 3, "disagree": 0}, "on_each_pair's_order": {"agree": 3, "disagree": 0}, "mean_difference": -3.0, "mean_absolute_difference_as_percent_of_the_mean_size": 0.7, "mean_absolute_difference_in_changes_between_members_as_percent_of_their_mean_size": 1.2}}}, {"quantity": "the barrier to uniform reversal with the lattice held, in meV per cell", "methods_and_checks": ["Plane-wave PAW DFT in VASP, for free-standing layers with static nuclei, each in its method's own structure. Any values in HSE06 or the RPA are instead single points on the r²SCAN+rVV10 structures. Each layer's type of structure is assumed, and it may never have been made in that form. The layer has two puckered planes, in a rectangular cell of 4 atoms. Its polar shift is the metals' along x (armchair), against the chalcogens that they face across the layer. The barrier is the top of the path over the polar form, with that form's lattice held. A free lattice could instead turn its polar axis by way of the form with the shift along the diagonal, which lies far lower. Polarisations, energies and gaps weren't checked against measurements. r²SCAN+rVV10's polar displacements are 21% off those measured in bulk crystals."], "members": [{"member": "Ge₂SSe (Ge and S above, Ge and Se below)", "note": "In r²SCAN+rVV10 another form lies lower. Its own record lists a doubt.", "r²SCAN+rVV10": 594.57, "r²SCAN": 689.68, "PBEsol": 60.71, "LDA": 51.52, "HSE06": 571.13}, {"member": "PbGeSSe (Ge and S above, Pb and Se below)", "note": "In r²SCAN+rVV10 another form lies lower.", "r²SCAN+rVV10": 338.92, "r²SCAN": 402.53, "PBEsol": 178.5, "LDA": 161.67, "HSE06": 341.63}, {"member": "SnGeSSe (Ge and S above, Sn and Se below)", "r²SCAN+rVV10": 514.83, "r²SCAN": 633.67, "PBEsol": 145.08, "LDA": 128.58, "HSE06": 507.41}], "agreement": {"margin": 0.5, "all methods": {"on_each_member's_sign": {"agree": 3, "disagree": 0}, "on_each_pair's_order": {"agree": 0, "disagree": 3}}, "r²SCAN against r²SCAN+rVV10": {"on_each_member's_sign": {"agree": 3, "disagree": 0}, "on_each_pair's_order": {"agree": 3, "disagree": 0}, "mean_difference": 92.5, "mean_absolute_difference_as_percent_of_the_mean_size": 19.2, "mean_absolute_difference_in_changes_between_members_as_percent_of_their_mean_size": 21.6}, "PBEsol against r²SCAN+rVV10": {"on_each_member's_sign": {"agree": 3, "disagree": 0}, "on_each_pair's_order": {"agree": 0, "disagree": 3}, "mean_difference": -355.0, "mean_absolute_difference_as_percent_of_the_mean_size": 73.5, "mean_absolute_difference_in_changes_between_members_as_percent_of_their_mean_size": 146.1}, "LDA against r²SCAN+rVV10": {"on_each_member's_sign": {"agree": 3, "disagree": 0}, "on_each_pair's_order": {"agree": 0, "disagree": 3}, "mean_difference": -369.0, "mean_absolute_difference_as_percent_of_the_mean_size": 76.4, "mean_absolute_difference_in_changes_between_members_as_percent_of_their_mean_size": 143.1}, "HSE06 against r²SCAN+rVV10": {"on_each_member's_sign": {"agree": 3, "disagree": 0}, "on_each_pair's_order": {"agree": 3, "disagree": 0}, "mean_difference": -9.38, "mean_absolute_difference_as_percent_of_the_mean_size": 2.3, "mean_absolute_difference_in_changes_between_members_as_percent_of_their_mean_size": 10.2}}}, {"quantity": "the energy with no polar shift over the polar form's, on that form's lattice, in meV per cell", "methods_and_checks": ["Plane-wave PAW DFT in VASP, for free-standing layers with static nuclei, each in its method's own structure. Any values in HSE06 or the RPA are instead single points on the r²SCAN+rVV10 structures. Each layer's type of structure is assumed, and it may never have been made in that form. The layer has two puckered planes, in a rectangular cell of 4 atoms. Its polar shift is the metals' along x (armchair), against the chalcogens that they face across the layer. The barrier is the top of the path over the polar form, with that form's lattice held. A free lattice could instead turn its polar axis by way of the form with the shift along the diagonal, which lies far lower. Polarisations, energies and gaps weren't checked against measurements. r²SCAN+rVV10's polar displacements are 21% off those measured in bulk crystals."], "members": [{"member": "Ge₂SSe (Ge and S above, Ge and Se below)", "note": "In r²SCAN+rVV10 another form lies lower. Its own record lists a doubt.", "r²SCAN+rVV10": 757.12, "r²SCAN": 910.21, "PBEsol": 77.36, "LDA": 67.57, "HSE06": 717.1}, {"member": "PbGeSSe (Ge and S above, Pb and Se below)", "note": "In r²SCAN+rVV10 another form lies lower.", "r²SCAN+rVV10": 460.0, "r²SCAN": 534.85, "PBEsol": 271.72, "LDA": 245.11, "HSE06": 455.0}, {"member": "SnGeSSe (Ge and S above, Sn and Se below)", "r²SCAN+rVV10": 603.44, "r²SCAN": 758.5, "PBEsol": 199.9, "LDA": 178.46, "HSE06": 586.55}], "agreement": {"margin": 0.5, "all methods": {"on_each_member's_sign": {"agree": 3, "disagree": 0}, "on_each_pair's_order": {"agree": 0, "disagree": 3}}, "r²SCAN against r²SCAN+rVV10": {"on_each_member's_sign": {"agree": 3, "disagree": 0}, "on_each_pair's_order": {"agree": 3, "disagree": 0}, "mean_difference": 128.0, "mean_absolute_difference_as_percent_of_the_mean_size": 21.0, "mean_absolute_difference_in_changes_between_members_as_percent_of_their_mean_size": 27.0}, "PBEsol against r²SCAN+rVV10": {"on_each_member's_sign": {"agree": 3, "disagree": 0}, "on_each_pair's_order": {"agree": 0, "disagree": 3}, "mean_difference": -424.0, "mean_absolute_difference_as_percent_of_the_mean_size": 69.8, "mean_absolute_difference_in_changes_between_members_as_percent_of_their_mean_size": 165.4}, "LDA against r²SCAN+rVV10": {"on_each_member's_sign": {"agree": 3, "disagree": 0}, "on_each_pair's_order": {"agree": 0, "disagree": 3}, "mean_difference": -443.0, "mean_absolute_difference_as_percent_of_the_mean_size": 73.0, "mean_absolute_difference_in_changes_between_members_as_percent_of_their_mean_size": 159.8}, "HSE06 against r²SCAN+rVV10": {"on_each_member's_sign": {"agree": 3, "disagree": 0}, "on_each_pair's_order": {"agree": 3, "disagree": 0}, "mean_difference": -20.6, "mean_absolute_difference_as_percent_of_the_mean_size": 3.4, "mean_absolute_difference_in_changes_between_members_as_percent_of_their_mean_size": 11.8}}}, {"quantity": "the polar shift along x, in Å", "methods_and_checks": ["Plane-wave PAW DFT in VASP, for free-standing layers with static nuclei, each in its method's own structure. Any values in HSE06 or the RPA are instead single points on the r²SCAN+rVV10 structures. Each layer's type of structure is assumed, and it may never have been made in that form. The layer has two puckered planes, in a rectangular cell of 4 atoms. Its polar shift is the metals' along x (armchair), against the chalcogens that they face across the layer. The barrier is the top of the path over the polar form, with that form's lattice held. A free lattice could instead turn its polar axis by way of the form with the shift along the diagonal, which lies far lower. Polarisations, energies and gaps weren't checked against measurements. r²SCAN+rVV10's polar displacements are 21% off those measured in bulk crystals."], "members": [{"member": "Ge₂SSe (Ge and S above, Ge and Se below)", "note": "In r²SCAN+rVV10 another form lies lower. Its own record lists a doubt.", "r²SCAN+rVV10": 0.647, "r²SCAN": 0.706, "PBEsol": 0.308, "LDA": 0.29}, {"member": "PbGeSSe (Ge and S above, Pb and Se below)", "note": "In r²SCAN+rVV10 another form lies lower.", "r²SCAN+rVV10": 0.486, "r²SCAN": 0.533, "PBEsol": 0.387, "LDA": 0.369}, {"member": "SnGeSSe (Ge and S above, Sn and Se below)", "r²SCAN+rVV10": 0.604, "r²SCAN": 0.674, "PBEsol": 0.378, "LDA": 0.358}], "agreement": {"margin": 0.01, "all methods": {"on_each_member's_sign": {"agree": 3, "disagree": 0}, "on_each_pair's_order": {"agree": 0, "disagree": 3}}, "r²SCAN against r²SCAN+rVV10": {"on_each_member's_sign": {"agree": 3, "disagree": 0}, "on_each_pair's_order": {"agree": 3, "disagree": 0}, "mean_difference": 0.0587, "mean_absolute_difference_as_percent_of_the_mean_size": 10.1, "mean_absolute_difference_in_changes_between_members_as_percent_of_their_mean_size": 14.3}, "PBEsol against r²SCAN+rVV10": {"on_each_member's_sign": {"agree": 3, "disagree": 0}, "on_each_pair's_order": {"agree": 0, "disagree": 2, "too_close_to_tell": 1}, "mean_difference": -0.221, "mean_absolute_difference_as_percent_of_the_mean_size": 38.2, "mean_absolute_difference_in_changes_between_members_as_percent_of_their_mean_size": 149.1}, "LDA against r²SCAN+rVV10": {"on_each_member's_sign": {"agree": 3, "disagree": 0}, "on_each_pair's_order": {"agree": 0, "disagree": 3}, "mean_difference": -0.24, "mean_absolute_difference_as_percent_of_the_mean_size": 41.5, "mean_absolute_difference_in_changes_between_members_as_percent_of_their_mean_size": 149.1}}}, {"quantity": "the gap, in eV", "methods_and_checks": ["Plane-wave PAW DFT in VASP, for free-standing layers with static nuclei, each in its method's own structure. Any values in HSE06 or the RPA are instead single points on the r²SCAN+rVV10 structures. Each layer's type of structure is assumed, and it may never have been made in that form. The layer has two puckered planes, in a rectangular cell of 4 atoms. Its polar shift is the metals' along x (armchair), against the chalcogens that they face across the layer. The barrier is the top of the path over the polar form, with that form's lattice held. A free lattice could instead turn its polar axis by way of the form with the shift along the diagonal, which lies far lower. Polarisations, energies and gaps weren't checked against measurements. r²SCAN+rVV10's polar displacements are 21% off those measured in bulk crystals."], "members": [{"member": "Ge₂SSe (Ge and S above, Ge and Se below)", "note": "In r²SCAN+rVV10 another form lies lower. Its own record lists a doubt.", "r²SCAN+rVV10": 1.831, "r²SCAN": 1.953, "PBEsol": 1.024, "PBEsol with spin–orbit coupling": 0.986, "LDA": 0.962, "HSE06": 2.168}, {"member": "PbGeSSe (Ge and S above, Pb and Se below)", "note": "In r²SCAN+rVV10 another form lies lower.", "r²SCAN+rVV10": 1.341, "r²SCAN": 1.409, "PBEsol": 0.98, "LDA": 0.953, "HSE06": 1.598}, {"member": "SnGeSSe (Ge and S above, Sn and Se below)", "r²SCAN+rVV10": 1.364, "r²SCAN": 1.426, "PBEsol": 0.854, "PBEsol with spin–orbit coupling": 0.811, "LDA": 0.848, "HSE06": 1.663}], "agreement": {"margin": 0.02, "all methods": {"on_each_member's_sign": {"agree": 3, "disagree": 0}, "on_each_pair's_order": {"agree": 1, "disagree": 1, "too_close_to_tell": 1}}, "r²SCAN against r²SCAN+rVV10": {"on_each_member's_sign": {"agree": 3, "disagree": 0}, "on_each_pair's_order": {"agree": 2, "disagree": 0, "too_close_to_tell": 1}, "mean_difference": 0.084, "mean_absolute_difference_as_percent_of_the_mean_size": 5.6, "mean_absolute_difference_in_changes_between_members_as_percent_of_their_mean_size": 12.2}, "PBEsol against r²SCAN+rVV10": {"on_each_member's_sign": {"agree": 3, "disagree": 0}, "on_each_pair's_order": {"agree": 2, "disagree": 1}, "mean_difference": -0.559, "mean_absolute_difference_as_percent_of_the_mean_size": 37.0, "mean_absolute_difference_in_changes_between_members_as_percent_of_their_mean_size": 91.0}, "LDA against r²SCAN+rVV10": {"on_each_member's_sign": {"agree": 3, "disagree": 0}, "on_each_pair's_order": {"agree": 1, "disagree": 1, "too_close_to_tell": 1}, "mean_difference": -0.591, "mean_absolute_difference_as_percent_of_the_mean_size": 39.1, "mean_absolute_difference_in_changes_between_members_as_percent_of_their_mean_size": 98.2}, "HSE06 against r²SCAN+rVV10": {"on_each_member's_sign": {"agree": 3, "disagree": 0}, "on_each_pair's_order": {"agree": 3, "disagree": 0}, "mean_difference": 0.298, "mean_absolute_difference_as_percent_of_the_mean_size": 19.7, "mean_absolute_difference_in_changes_between_members_as_percent_of_their_mean_size": 16.3}, "PBEsol with spin–orbit coupling against r²SCAN+rVV10": {"on_each_member's_sign": {"agree": 2, "disagree": 0}, "on_each_pair's_order": {"agree": 1, "disagree": 0}, "mean_difference": -0.699, "mean_absolute_difference_as_percent_of_the_mean_size": 43.8, "mean_absolute_difference_in_changes_between_members_as_percent_of_their_mean_size": 62.5}}}]}